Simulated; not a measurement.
{"formula": "CuGaSeS", "space_group": "I2_12_12_1", "property": "self-trapping of a carrier as a small polaron", "of": {"carrier": "electron"}, "method": {"name": "r²SCAN supercell at one k-point, searched from several distortions in PBEsol, with the carrier's self-interaction avoided by taking its energy from an orbital of the distorted, neutral cell and its forces from a run with a twentieth of it", "program": "VASP 6.6.1, with our DFT code for the permittivities", "known_error": "In 34 cases in oxides and halides, of which only three were free holes, it agreed with measurement on whether a carrier traps itself."}, "notes": ["A starting distortion around a single atom was calculated for Ga and Cu, and for no other element.", "The remaining notes are on the crystal's structure and ground state.", "r²SCAN puts Cu's and Ag's filled d levels too high, so such a compound's gap is typically 0.6 to 1.1 eV too narrow, and can close."], "values": {"trapping_energy_eV": 0.0}, "structure": {"cell": {"a": 5.437, "b": 5.477, "c": 10.821}, "sites": [["Cu", "4c", 0, 0.25, 0.1101], ["Ga", "4c", 0, 0.25, 0.6216], ["Se", "4a", 0.7593, 0, 0.25], ["S", "4b", 0.25, 0.9949, 0]], "relaxed_in": "r²SCAN", "starting_structure": "a calculated one from the Materials Project"}, "ground_state": {"method": "r²SCAN", "program": "our DFT code", "energy_above_hull_meV_per_atom": 8, "magnetic_order": "none"}, "notes_on_the_results": {"notes": ["The supercell has 48 atoms, and its images lie 10.2 Å apart. In that cell, at one mean-value k-point, away from Γ, VASP relaxed three starting distortions with PBEsol, in which none bound the electron, and then the likeliest of them with r²SCAN. In r²SCAN, at that k-point, the undistorted cell's lowest empty orbital is 32% on Ga, 27% on S, 25% on Se and 15% on Cu, counting only what lies within spheres about the atoms, which would miss much of it if it is s-like.", "No self-trapped electron was found. From the likeliest starting structure it spread too far to count as localised in both functionals, even when the forces that it exerts on the atoms were artificially increased. So the trapping energy is given as 0. A large polaron, wider than the cell, isn't ruled out."]}, "run_times": {"this_property": ["Our DFT code, r²SCAN single point (8 atoms, 72 k-points): 7 s on 4 vCPUs (Intel Xeon 6975P-C).", "Our DFT code, r²SCAN DFPT Γ-point phonons, permittivity and Born charges with their ground state (8 atoms, 128 k-points, 10×10×10 k-mesh for the density and further k-points of its own for the field's response): 81 s on 16 vCPUs (AMD EPYC).", "pydefect, finite-size charge corrections: 3 s on 4 vCPUs (Intel Xeon)."]}}